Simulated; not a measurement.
{"formula": "Cu3Mo2O10", "space_group": "P2_1/c", "property": "phonon spectrum", "method": {"name": "harmonic phonons by finite displacements in r²SCAN", "program": "Our DFT code for the forces and phonopy 4.13 for the interpolation, with our own scripts for the force constants and sums", "known_error": "In our tests of r²SCAN, 11 of 136 crystals with a measured structure had an imaginary mode, and in 7 crystals whose lowest mode was at 20i to 73i cm⁻¹, VASP's lay within 9 cm⁻¹ of it."}, "notes": ["The force constants are from frozen waves at 8 distinct wavevectors, on a superlattice that is at least 10 Å across.", "The zone's boundary is listed only where a wave doubles the cell.", "The dispersion's lines are in the reciprocal axes of the conventional cell, and run from Γ up to the wave that doubles the primitive cell. A point with * is interpolated, which is least sure for the lowest branches, and can make a real mode imaginary. Without the LO–TO splitting, its longitudinal modes may be too low at ζ = 0, and any interpolated point is less sure.", "A negative frequency is an imaginary one.", "Wavevectors q are in the reciprocal axes of the conventional cell.", "The remaining notes are on the crystal's structure and ground state.", "r²SCAN can choose the wrong magnetic order, or give one to a crystal that really has none."], "caution": "Some of these results are doubtful; see the notes after them.", "values": {"has_imaginary_modes": true, "most_imaginary_frequency_cm-1": -81, "most_imaginary_at": "q = (1/2, 0, 0)", "highest_frequency_cm-1": 983, "optical_frequencies_at_gamma_cm-1": [40, 46, 53, 54, 66, 69, 75, 76, 79, 82, 83, 109, 116, 120, 127, 129, 130, 131, 143, 150, 155, 162, 166, 181, 188, 206, 214, 217, 226, 238, 245, 246, 247, 248, 252, 274, 280, 283, 284, 284, 306, 307, 309, 312, 314, 320, 321, 327, 336, 341, 342, 362, 365, 369, 370, 388, 389, 416, 417, 431, 437, 511, 512, 518, 518, 536, 537, 647, 647, 677, 677, 753, 755, 773, 773, 807, 810, 814, 817, 880, 886, 887, 930, 955, 956, 957, 976], "frequencies_at_zone_boundary_cm-1": {"q = (1/2, 0, 0)": [-81, -75, 31, 55, 57, 63, 63, 68, 76, 82, 105, 106, 113, 116, 116, 121, 127, 128, 128, 137, 149, 150, 153, 163, 178, 178, 181, 184, 193, 194, 200, 211, 227, 233, 252, 258, 261, 262, 276, 277, 277, 278, 280, 287, 289, 290, 292, 305, 308, 312, 320, 320, 321, 330, 333, 342, 383, 386, 390, 392, 417, 427, 434, 443, 445, 447, 518, 519, 550, 550, 613, 613, 725, 726, 772, 776, 784, 786, 805, 810, 842, 849, 878, 879, 884, 892, 951, 952, 953, 956], "q = (1/2, 1/2, 0)": [-78, -78, 50, 50, 62, 62, 64, 64, 76, 76, 103, 103, 111, 111, 117, 117, 125, 125, 138, 138, 148, 148, 161, 161, 176, 176, 183, 183, 194, 194, 207, 207, 230, 230, 254, 254, 262, 262, 275, 275, 279, 279, 284, 284, 287, 287, 301, 301, 307, 307, 320, 320, 328, 328, 337, 337, 384, 384, 392, 392, 422, 422, 438, 438, 447, 447, 518, 518, 550, 550, 613, 613, 726, 726, 774, 774, 785, 785, 807, 807, 845, 845, 881, 881, 886, 886, 952, 952, 955, 955], "q = (0, 0, 1/2)": [-75, -75, 44, 44, 68, 68, 76, 76, 100, 100, 103, 103, 108, 108, 116, 116, 123, 123, 135, 135, 152, 152, 164, 164, 174, 174, 192, 192, 200, 200, 213, 213, 220, 220, 235, 235, 247, 247, 274, 274, 296, 296, 299, 299, 302, 302, 316, 316, 320, 320, 325, 325, 329, 329, 333, 333, 380, 380, 386, 386, 424, 424, 433, 433, 441, 441, 512, 512, 554, 554, 616, 616, 726, 726, 757, 757, 761, 761, 804, 804, 852, 852, 885, 885, 897, 897, 953, 953, 956, 956], "q = (0, 1/2, 1/2)": [-74, -74, 45, 45, 72, 72, 74, 74, 98, 98, 103, 103, 104, 104, 120, 120, 126, 126, 128, 128, 152, 152, 164, 164, 178, 178, 192, 192, 199, 199, 214, 214, 218, 218, 235, 235, 247, 247, 275, 275, 295, 295, 299, 299, 307, 307, 309, 309, 322, 322, 325, 325, 329, 329, 334, 334, 380, 380, 386, 386, 424, 424, 434, 434, 441, 441, 512, 512, 554, 554, 616, 616, 726, 726, 757, 757, 761, 761, 804, 804, 852, 852, 882, 882, 900, 900, 954, 954, 955, 955], "q = (0, 1/2, 0)": [27, 27, 30, 30, 41, 41, 65, 65, 71, 71, 74, 74, 90, 90, 110, 110, 122, 122, 133, 133, 138, 138, 152, 152, 166, 166, 185, 185, 212, 212, 222, 222, 240, 240, 247, 247, 250, 250, 276, 276, 285, 285, 293, 293, 307, 307, 313, 313, 324, 324, 330, 330, 343, 343, 364, 364, 371, 371, 388, 388, 417, 417, 434, 434, 514, 514, 518, 518, 537, 537, 647, 647, 677, 677, 755, 755, 773, 773, 808, 808, 816, 816, 886, 886, 930, 930, 956, 956, 976, 976], "q = (1/2, 0, 1/2)": [46, 46, 58, 58, 64, 64, 73, 73, 76, 76, 91, 91, 96, 96, 108, 108, 120, 120, 126, 126, 135, 135, 149, 149, 168, 168, 180, 180, 192, 192, 205, 205, 223, 223, 252, 252, 258, 258, 281, 281, 286, 286, 294, 294, 303, 303, 306, 306, 322, 322, 329, 329, 345, 345, 364, 364, 369, 369, 392, 392, 421, 421, 434, 434, 495, 495, 519, 519, 552, 552, 649, 649, 677, 677, 764, 764, 804, 804, 818, 818, 829, 829, 883, 883, 907, 907, 956, 956, 962, 962], "q = (1/2, 1/2, 1/2)": [48, 48, 57, 57, 65, 65, 70, 70, 76, 76, 90, 90, 102, 102, 104, 104, 123, 123, 125, 125, 137, 137, 149, 149, 168, 168, 177, 177, 191, 191, 205, 205, 223, 223, 254, 254, 258, 258, 281, 281, 289, 289, 291, 291, 303, 303, 307, 307, 324, 324, 325, 325, 346, 346, 364, 364, 369, 369, 391, 391, 421, 421, 434, 434, 495, 495, 519, 519, 552, 552, 649, 649, 677, 677, 764, 764, 804, 804, 817, 817, 831, 831, 882, 882, 907, 907, 957, 957, 961, 961]}, "dispersion_cm-1": {"(ζ, 0, 0)": {"ζ = 0": [0, 0, 0, 40, 46, 53, 54, 66, 69, 75, 76, 79, 82, 83, 109, 116, 120, 127, 129, 130, 131, 143, 150, 155, 162, 166, 181, 188, 206, 214, 217, 226, 238, 245, 246, 247, 248, 252, 274, 280, 283, 284, 284, 306, 307, 309, 312, 314, 321, 321, 327, 336, 341, 342, 362, 365, 369, 370, 388, 389, 416, 417, 431, 437, 511, 512, 518, 518, 536, 537, 647, 647, 677, 677, 753, 755, 773, 773, 807, 810, 814, 817, 880, 886, 887, 930, 955, 956, 957, 976], "ζ = 1/4*": [-46, -38, 40, 45, 49, 64, 65, 72, 77, 84, 90, 97, 99, 106, 115, 122, 126, 126, 127, 142, 143, 144, 145, 156, 162, 164, 185, 189, 197, 200, 208, 209, 233, 240, 243, 246, 250, 256, 272, 275, 278, 281, 289, 299, 299, 301, 302, 309, 311, 317, 318, 333, 340, 341, 360, 360, 381, 384, 389, 391, 421, 422, 432, 437, 459, 461, 515, 515, 550, 550, 626, 626, 707, 707, 755, 758, 781, 783, 815, 818, 827, 830, 874, 876, 887, 918, 952, 956, 958, 963], "ζ = 1/2": [-81, -75, 31, 55, 57, 63, 63, 68, 76, 82, 105, 106, 113, 116, 116, 121, 127, 128, 128, 137, 149, 150, 153, 163, 178, 178, 181, 184, 193, 194, 200, 211, 227, 233, 252, 258, 261, 262, 276, 277, 277, 278, 280, 287, 289, 290, 292, 305, 308, 312, 320, 320, 321, 330, 333, 342, 383, 386, 390, 392, 417, 427, 434, 443, 445, 447, 518, 519, 550, 550, 613, 613, 725, 726, 772, 776, 784, 786, 805, 810, 842, 849, 878, 879, 884, 892, 951, 952, 953, 956]}, "(0, ζ, 0)": {"ζ = 0": [0, 0, 0, 40, 46, 53, 54, 66, 69, 75, 76, 79, 82, 83, 109, 116, 120, 127, 129, 130, 131, 143, 150, 155, 162, 166, 181, 188, 206, 214, 217, 226, 238, 245, 246, 247, 248, 252, 274, 280, 283, 284, 284, 306, 307, 309, 312, 314, 321, 321, 327, 336, 341, 342, 362, 365, 369, 370, 388, 389, 416, 417, 431, 437, 511, 512, 518, 518, 536, 537, 647, 647, 677, 677, 753, 755, 773, 773, 807, 810, 814, 817, 880, 886, 887, 930, 955, 956, 957, 976], "ζ = 1/4*": [14, 16, 24, 37, 41, 45, 59, 66, 69, 69, 77, 78, 87, 88, 107, 119, 120, 122, 126, 133, 134, 143, 150, 154, 164, 166, 183, 187, 208, 214, 219, 225, 238, 244, 244, 248, 250, 252, 274, 279, 284, 285, 286, 303, 306, 308, 313, 314, 322, 324, 326, 334, 341, 343, 363, 365, 370, 371, 388, 389, 416, 418, 432, 436, 512, 513, 518, 518, 536, 537, 647, 647, 677, 677, 754, 755, 773, 773, 808, 809, 815, 817, 885, 885, 905, 933, 953, 953, 964, 983], "ζ = 1/2": [27, 27, 30, 30, 41, 41, 65, 65, 71, 71, 74, 74, 90, 90, 110, 110, 122, 122, 133, 133, 138, 138, 152, 152, 166, 166, 185, 185, 212, 212, 222, 222, 240, 240, 247, 247, 250, 250, 276, 276, 285, 285, 293, 293, 307, 307, 313, 313, 324, 324, 330, 330, 343, 343, 364, 364, 371, 371, 388, 388, 417, 417, 434, 434, 514, 514, 518, 518, 537, 537, 647, 647, 677, 677, 755, 755, 773, 773, 808, 808, 816, 816, 886, 886, 930, 930, 956, 956, 976, 976]}, "(0, 0, ζ)": {"ζ = 0": [0, 0, 0, 40, 46, 53, 54, 66, 69, 75, 76, 79, 82, 83, 109, 116, 120, 127, 129, 130, 131, 143, 150, 155, 162, 166, 181, 188, 206, 214, 217, 226, 238, 245, 246, 247, 248, 252, 274, 280, 283, 284, 284, 306, 307, 309, 312, 314, 321, 321, 327, 336, 341, 342, 362, 365, 369, 370, 388, 389, 416, 417, 431, 437, 511, 512, 518, 518, 536, 537, 647, 647, 677, 677, 753, 755, 773, 773, 807, 810, 814, 817, 880, 886, 887, 930, 955, 956, 957, 976], "ζ = 1/4*": [-42, -18, 37, 39, 53, 61, 62, 80, 83, 87, 89, 95, 96, 104, 107, 119, 120, 130, 133, 136, 142, 147, 150, 155, 164, 172, 180, 182, 193, 210, 220, 220, 229, 230, 241, 247, 257, 261, 271, 280, 281, 290, 290, 297, 305, 308, 311, 312, 318, 319, 320, 334, 334, 337, 362, 364, 374, 376, 393, 396, 417, 418, 435, 439, 456, 458, 512, 512, 552, 553, 626, 626, 707, 707, 755, 756, 766, 768, 805, 806, 831, 840, 877, 883, 888, 925, 953, 956, 957, 966], "ζ = 11/24*": [-75, -71, 43, 45, 64, 71, 74, 75, 99, 100, 101, 105, 108, 109, 112, 120, 123, 124, 133, 137, 151, 151, 163, 164, 173, 174, 186, 197, 198, 202, 212, 213, 220, 222, 234, 237, 247, 248, 273, 276, 295, 296, 297, 301, 301, 304, 312, 318, 319, 321, 326, 327, 328, 332, 335, 335, 379, 379, 386, 388, 424, 424, 433, 434, 441, 442, 512, 512, 554, 554, 616, 616, 725, 725, 757, 757, 761, 761, 804, 804, 849, 855, 884, 885, 892, 903, 953, 954, 956, 957], "ζ = 1/2": [-75, -75, 44, 44, 68, 68, 76, 76, 100, 100, 103, 103, 108, 108, 116, 116, 123, 123, 135, 135, 152, 152, 164, 164, 174, 174, 192, 192, 200, 200, 213, 213, 220, 220, 235, 235, 247, 247, 274, 274, 296, 296, 299, 299, 302, 302, 316, 316, 320, 320, 325, 325, 329, 329, 333, 333, 380, 380, 386, 386, 424, 424, 433, 433, 441, 441, 512, 512, 554, 554, 616, 616, 726, 726, 757, 757, 761, 761, 804, 804, 852, 852, 885, 885, 897, 897, 953, 953, 956, 956]}}, "density_of_states": {"bin_width_cm-1": 50, "percent_of_modes": [2, 10, 11, 8, 7, 10, 11, 5, 6, 1, 3, 2, 2, 1, 1, 4, 5, 3, 1, 4], "percent_imaginary": 1.7}, "mean_frequency_cm-1": null, "zero_point_energy_meV_per_atom": null, "vibrational_entropy_J_per_K_mol_atoms": null, "isochoric_heat_capacity_J_per_K_mol_atoms": null}, "structure": {"cell": {"a": 5.393, "b": 13.6, "c": 7.559, "beta": 131.73}, "sites": [["Cu", "2a", 0, 0, 0], ["Cu", "4e", 0.3392, 0.0702, 0.5388], ["Mo", "4e", 0.4766, 0.6535, 0.4266], ["O", "4e", 0.0961, 0.6141, 0.1485], ["O", "4e", 0.1831, 0.1229, 0.056], ["O", "4e", 0.2476, 0.5181, 0.8154], ["O", "4e", 0.4696, 0.0928, 0.8413], ["O", "4e", 0.4779, 0.7213, 0.9566]], "relaxed_in": "r²SCAN", "starting_structure": "a calculated one from the Alexandria database"}, "ground_state": {"method": "r²SCAN", "program": "our DFT code", "energy_above_hull_meV_per_atom": 65, "magnetic_order": "ferromagnetic", "kind_of_order_is_decided_in_this_method": false}, "notes_on_the_results": {"notes": ["No Born charges could be had, so the LO–TO splitting is left out near Γ, and the top of each band of modes may be too low. So may the highest frequency, and any gap between the bands may be too wide or not be real.", "There are imaginary modes at 4 of the 8 wavevectors that were calculated. The lowest calculated mode is 81i cm⁻¹ at q = (1/2, 0, 0). It has 44% of its kinetic energy on O, 35% on Cu and 21% on Mo. O moves furthest. So the crystal would distort at 0 K, unless zero-point motion prevents it. Heat can make such a structure stable, which harmonic phonons can't show.", "The sums over the modes don't count as values, since they need every mode to be real. With every imaginary mode, which is 1.7% of all, taken as a real one of the same size, the sums over the zone give a mean frequency of 374 cm⁻¹, a zero-point energy of 69.6 meV per atom, and at 298 K an entropy of 22.0 and a heat capacity of 18.6 J/(K·mol of atoms). The lowest gap in the spectrum runs from 406 to 415 cm⁻¹.", "The forces are those of its calculated ferromagnetic order at 0 K.", "The remaining notes are on the crystal's structure and ground state.", "The magnetic order is undecided, since the lowest states are too close to rank with confidence.", "The gap depends on the order: in r²SCAN and on the same k-points, another state, with opposed spins and no net moment, has a gap that is 0.15 eV wider.", "In r²SCAN, a gap as narrow as this crystal's is often half the real one, or less."]}, "run_times": {"this_property": ["Our DFT code, r²SCAN single point, 215 runs (spin-polarised): from 52 s (30 atoms, 128 k-points) to 11 min (60 atoms, 64 k-points) on 16 vCPUs, summing to 17 h.", "Our DFT code, PBEsol+U single point, 2 runs (30 atoms, 24 k-points, spin-polarised): 44 to 47 s each on 4 vCPUs (Intel Xeon).", "Our DFT code, PBEsol+U single point (30 atoms, 240 k-points, spin-polarised): 32 s on 16 vCPUs (AMD EPYC).", "Our DFT code, PBEsol+U search for the lowest filling of the orbitals (30 atoms, 8 k-points, spin-polarised, light settings): 5.7 min on 4 vCPUs (Intel Xeon).", "Our DFT code, PBEsol+U relaxation (30 atoms, 100 k-points, spin-polarised, 7 steps): 54 s on 16 vCPUs (AMD EPYC).", "Our DFT code, PBEsol+U single point with band energies, 4 runs (30 atoms, 240 k-points, spin-polarised): from 38 s (bands at 19 k-points) to 4.3 min (bands at 199 k-points) on 16 vCPUs, summing to 6.4 min.", "phonopy, phonon spectrum and thermal properties from given force constants (30 atoms): 3 s on 4 vCPUs (Intel Xeon).", "phonopy, phonon density of states from given force constants (30 atoms): 3 s on 4 vCPUs (Intel Xeon).", "phonopy, phonon dispersion from given force constants (30 atoms): 1 s on 4 vCPUs (Intel Xeon).", "Together these used 268 vCPU-hours."]}}